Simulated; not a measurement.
{"formula": "Ba4Pd3Si", "space_group": "Pmm2", "property": "Bader charges", "method": {"name": "r²SCAN, with Bader's analysis of the density", "program": "our DFT code", "known_error": "In our tests on over 100 crystals, our DFT code's and VASP's mean charges of an element differed by 0.01 e in the median, and by about 0.3 e at most, in perchlorates, where our DFT code's match a calculation with all the electrons."}, "notes": ["A Bader charge is not an oxidation state: in a salt it's usually smaller, and in an alloy it also counts how the atoms share the space.", "Our own script averages the atoms' charges, and gives any maximum of the density on a bond between two like atoms of a non-metal or metalloid to those atoms.", "Electrons between the atoms, as in an electride, count as an atom's unless the density has a maximum there."], "values": {"mean_charges_e": {"Ba": 1.14, "Pd": -1.19, "Si": -0.99}, "mean_basin_volumes_Å3": {"Ba": 30.8, "Pd": 32.7, "Si": 32.1}}, "structure": {"cell": {"a": 4.655, "b": 4.704, "c": 11.577}, "sites": [["Ba", "1a", 0, 0, 0], ["Ba", "1b", 0, 0.5, 0.4941], ["Ba", "1c", 0.5, 0, 0.7103], ["Ba", "1d", 0.5, 0.5, 0.2177], ["Pd", "1a", 0, 0, 0.2907], ["Pd", "1b", 0, 0.5, 0.8218], ["Pd", "1c", 0.5, 0, 0.4237], ["Si", "1d", 0.5, 0.5, 0.8981]], "relaxed_in": "r²SCAN", "starting_structure": "a calculated one from the Alexandria database"}, "ground_state": {"method": "r²SCAN", "program": "our DFT code", "energy_above_hull_meV_per_atom": 71, "magnetic_order": "none"}, "run_times": {"this_property": ["Our DFT code, r²SCAN single point with Bader charges (8 atoms, 384 k-points): 47 s on 4 vCPUs (AMD EPYC)."]}}